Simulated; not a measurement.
{"formula": "Ti3V3Au2", "space_group": "Pmm2", "property": "Bader charges", "method": {"name": "r²SCAN, with Bader's analysis of the density", "program": "our DFT code", "known_error": "In our tests on over 100 crystals, our DFT code's and VASP's mean charges of an element differed by 0.01 e in the median, and by about 0.3 e at most, in perchlorates, where our DFT code's match a calculation with all the electrons."}, "notes": ["Sites are numbered by element in the order of the structure's list, and are given only where an element's atoms differ by 0.05 e or more.", "A Bader charge is not an oxidation state: in a salt it's usually smaller, and in an alloy it also counts how the atoms share the space.", "Our own script averages the atoms' charges, and gives any maximum of the density on a bond between two like atoms of a non-metal or metalloid to those atoms.", "Electrons between the atoms, as in an electride, count as an atom's unless the density has a maximum there.", "The values leave out spin–orbit coupling.", "The remaining notes are on the crystal's structure and ground state.", "r²SCAN can give a metal moments that are too large, or that the real one lacks, and can choose the wrong order.", "r²SCAN's large moments on V made several metals' volumes over 5% too large in our tests."], "caution": "The crystal's structure or ground state is in some doubt; see the notes after the results.", "structure": {"cell": {"a": 4.985, "b": 5.001, "c": 4.987}, "sites": [["Ti", "1a", 0, 0, 0], ["Ti", "2h", 0.5, 0.2492, 0.2608], ["V", "1a", 0, 0, 0.4992], ["V", "2f", 0.2494, 0.5, 0.7463], ["Au", "1b", 0, 0.5, 0.2493], ["Au", "1c", 0.5, 0, 0.7585]], "relaxed_in": "r²SCAN", "starting_structure": "a calculated one from the Open Quantum Materials Database"}, "values": {"mean_charges_e": {"Ti": 1.02, "V": 0.49, "Au": -2.26}, "charges_of_unlike_sites_e": {"Ti1": 1.1, "Ti2": 0.97, "V1": 0.39, "V2": 0.54}, "mean_basin_volumes_Å3": {"Ti": 11.4, "V": 13.2, "Au": 25.2}}, "ground_state": {"method": "r²SCAN", "program": "our DFT code", "energy_above_hull_meV_per_atom": 6, "magnetic_order": "ferrimagnetic", "kind_of_order_is_decided_in_this_method": false}, "notes_on_the_results": {"notes": ["The remaining notes are on the crystal's structure and ground state.", "The magnetic order is undecided, since most of the net moment is that of V spins, alone or in chains or layers, on which the other spins' couplings largely cancel, and no order was obtained that differs only in that these alternate."]}, "run_times": {"this_property": ["Our DFT code, r²SCAN single point with Bader charges (8 atoms, 686 k-points, spin-polarised): 2.2 min on 16 vCPUs (Intel Xeon)."]}}